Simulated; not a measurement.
{"formula": "Ba3SrO4", "space_group": "Pm-3m", "property": "band gap", "method": {"name": "HSE06, without phonons or spin–orbit coupling, but for the values that name the coupling", "program": "dft", "known_error": "In our tests on 150 semiconductors to which it gave 1 to 4 eV, HSE06 missed the measured gap by 0.3 eV on average, and was up to about 1 eV too narrow in ionic ones."}, "notes": ["The change that spin–orbit coupling makes to the gap is from HSE06 made self-consistent with it.", "In our tests on 16 gaps under 4 eV, HSE06 with the coupling was 0.2 eV narrower than measured on average, and it can be 1 eV narrower in an ionic crystal."], "caution": "The crystal's structure or ground state is in some doubt; see the notes after the results.", "structure": {"cell": {"a": 5.462}, "sites": [["Ba", "3c", 0, 0.5, 0.5], ["Sr", "1a", 0, 0, 0], ["O", "1b", 0.5, 0.5, 0.5], ["O", "3d", 0.5, 0, 0]], "relaxed_in": "r²SCAN", "starting_structure": "a calculated one from the Materials Project"}, "values": {"band_gap_eV": 3.46, "gap_type": "direct", "valence_top_at": "Γ", "conduction_bottom_at": "Γ", "least_direct_gap_eV": 3.46, "band_gap_with_spin_orbit_eV": 3.36, "least_direct_gap_with_spin_orbit_eV": 3.36}, "ground_state": {"method": "r²SCAN", "program": "dft", "energy_above_hull_meV_per_atom": 36, "band_gap_eV": 2.51, "magnetic_order": "none"}, "notes_on_the_results": {"notes": ["The remaining notes are on the crystal's structure and ground state.", "Another structure of this formula, one from Alexandria in space group Cmmm, lies 13 meV per atom below the crystal."]}, "run_times": {"this_property": ["HSE06 single point with band energies (8 atoms, 54 k-points, bands at 2 k-points): 10 s on 16 vCPUs (AMD EPYC).", "r²SCAN+SOC single point with band energies (8 atoms, 54 k-points, with a search for the band edges over many further k-points): 6 s on 16 vCPUs (AMD EPYC).", "HSE06+SOC single point (8 atoms, 54 k-points): 35 s on 16 vCPUs (AMD EPYC).", "Together these used 14 vCPU-minutes."]}}